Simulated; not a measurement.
{"formula": "Ca6PuO8", "space_group": "Fm-3m", "property": "refractive index and optical absorption", "method": {"name": "r²SCAN by independent particles, moved to HSE06's gap, without excitons, local fields, phonons or spin–orbit coupling", "program": "dft", "known_error": "We have no test on magnets, and in our tests on 54 other crystals with direct gaps over 1.2 eV, it missed the refractive index measured below the gap by 3% on average."}, "notes": ["Spin–orbit coupling, which is left out, splits a partly filled f shell, and may change the gap and this spectrum markedly.", "The onsets share the error of HSE06's gap. We have no test on such magnets, and in our tests on four magnetic dioxides of actinides HSE06 missed the measured gap by 0.3 eV on average.", "The remaining notes are on the crystal's structure and ground state.", "A partly filled 5f shell has several states in r²SCAN, and a calculation can end in one that is up to 0.1 eV per atom above the lowest, with another gap and another ranking of the magnetic orders.", "r²SCAN puts the filled 5f levels of plutonium too high and the empty ones too low, so the real gap may be much wider than r²SCAN's, as it was by 1.5 to 2 eV in our tests of three dioxides.", "With spin–orbit coupling a gap in r²SCAN is usually too narrow, so it needn't be nearer the real one than the gap without.", "r²SCAN can choose the wrong magnetic order, or give one to a crystal that really has none."], "caution": "Some of these results are doubtful; see the notes after them.", "structure": {"cell": {"a": 9.648}, "sites": [["Ca", "24d", 0, 0.25, 0.25], ["Pu", "4a", 0, 0, 0], ["O", "8c", 0.25, 0.25, 0.25], ["O", "24e", 0.2286, 0, 0]], "relaxed_in": "r²SCAN", "starting_structure": "a calculated one from the Alexandria database"}, "values": {"refractive_index_at_long_wavelengths": 1.78, "electronic_permittivity": 3.18, "refractive_index_at_589_nm": 1.81, "abbe_number": 47, "onset_of_direct_absorption_at_1_per_μm_eV": 4.15, "onset_above_band_gap_eV": 0.54, "onset_of_direct_absorption_at_10_per_μm_eV": 6.73, "direct_absorption_at_589_nm_per_μm": 0, "efficiency_of_an_ideal_solar_cell_0.5_μm_thick_by_direct_absorption_percent": 0.0}, "ground_state": {"method": "r²SCAN", "program": "dft", "energy_above_hull_meV_per_atom": 76, "magnetic_order": "ferromagnetic", "kind_of_order_is_decided_in_this_method": false}, "notes_on_the_results": {"notes": ["Every transition is moved up by 2.52 eV, which makes the least direct gap 3.70 eV, as in HSE06. The band gap in HSE06 is 3.61 eV, and without phonons nothing is absorbed between the two.", "The transition across r²SCAN's least direct gap, at L, is forbidden or nearly so: its Kane energy 2|p|²/m is under 0.01 eV. No transition at that point up to 3.0 eV higher has a mean Kane energy of 1 eV.", "Direct absorption that is under 1 per μm, but can still matter in a thick piece, begins at the least direct gap of 3.70 eV.", "Up to 11 eV, the mean ε₂, smoothed by 0.1 eV, has peaks of 0.25 at 4.4 eV, 0.83 at 6.8 eV, 3.4 at 8.2 eV and 3.5 at 9.3 eV.", "The shift exceeds the gap that it corrects, so the strength of the absorption near the edge is uncertain. Where that absorption is strong, the index is uncertain too, even at long wavelengths. In a magnet one shift for all transitions is crude, and those within an ion's own shell, which colour many such crystals, are missing. With Pu, spin–orbit coupling could lower the edge by anything from almost nothing to about 1.2 eV, and no value from this spectrum is corrected for that. If p, d or f levels of Pu form a band edge, spin–orbit coupling mixes them, which can brighten a weak or forbidden transition, though not one that parity forbids. r²SCAN misplaces the f levels of Pu, so the transitions from or to them are unreliable.", "The remaining notes are on the crystal's structure and ground state.", "The ground state's moments on plutonium are the spins alone, without the orbital moments that spin–orbit coupling brings. The real moments on plutonium, and their order, may be quite different, or they may vanish.", "The magnetic order is undecided, since the lowest states are too close to rank with confidence.", "The gap depends on the order: in r²SCAN and on the same k-points, another state, with opposed spins and no net moment, has a gap that is 0.15 eV wider."]}, "run_times": {"this_property": ["HSE06 single point with band energies, 2 runs (15 atoms, 3×3×3 k-mesh, bands at 3 k-points, spin-polarised): 58 to 59 s each on 16 vCPUs (Intel Xeon).", "PBEsol+U single point, 2 runs (15 atoms, 16 k-points, spin-polarised): 6 s each on 4 vCPUs (Intel Xeon).", "PBEsol+U search for the lowest filling of the orbitals (15 atoms, 16 k-points, spin-polarised, light settings): 35 s on 4 vCPUs (Intel Xeon).", "r²SCAN single point with independent-particle optics, 2 runs (15 atoms, 6×6×6 k-mesh, spin-polarised): 60 s (1 k-point for the optics, 62 empty bands) and 9.2 min (90 empty bands, k·p interpolation between the k-points) on 4 vCPUs (Intel Xeon).", "Together these used 75 vCPU-minutes."]}}